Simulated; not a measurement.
{"formula": "Tl3UI2F6", "space_group": "C2/m", "property": "effective masses", "method": {"name": "r²SCAN+U without spin–orbit coupling or phonons, as the bare bands' conductivity masses, averaged over each edge's carriers at 300 K", "program": "The DFT code and BoltzTraP2 26.3.1", "known_error": "We have no test on magnets or on bands as narrow as its electrons', whose masses depend strongly on the functional and the U, and whose real carriers often hop as small polarons."}, "notes": ["A carrier's mass is the harmonic mean over directions.", "The distance to the next band is the least at one k-point, among the states within 0.1 eV of the edge.", "A density-of-states mass is that of one band with both spins which would hold as many carriers.", "The moments are held in their order, which a real crystal may have lost at 300 K. Another order, even of nearly the same energy, can halve or double a heavy mass.", "Values are capped at 50 mₑ. A heavier mass is only rough, and the interpolation's noise can make it far too light.", "These masses can depend strongly on the U, and with the same U two codes differed by a quarter in one of our tests. Real carriers in such a crystal may hop as small polarons, which are left out.", "In reality an actinide's 5f bands are much changed by spin–orbit coupling and by correlation, which are left out, so the figures for any edge that is made of them are only a rough guide.", "Coordinates of k are in the reciprocal axes of the conventional cell.", "The remaining notes are on the crystal's structure and ground state.", "The ground state's moments on uranium are the spins alone, without the orbital moments that spin–orbit coupling brings. The real moments on uranium, and their order, may be quite different, or they may vanish.", "In our tests on UO₂, CeO₂ and CeF₃, the gap in r²SCAN+U was about 1 to 3 eV too narrow (against the measured gaps in Chen and Kaltsoyannis, J. Phys. Chem. C 126, 11426, 2022; Lukens et al., Chemical Science, 2023; and Itoh et al., Journal of Luminescence, 2009).", "With spin–orbit coupling a gap in r²SCAN+U is usually too narrow, so it needn't be nearer the real one than the gap without.", "r²SCAN+U can choose the wrong magnetic order, or give one to a crystal that really has none."], "caution": "Some of these results are doubtful; see the notes after them.", "values": {"electron_mass_mₑ": "over 50", "electron_masses_by_direction_mₑ": {"along b": "over 50", "at 13° from [10−1]": "over 50", "at 30° from the normal to the ab plane": "over 50"}, "electron_density_of_states_mass_mₑ": 29, "effective_density_of_conduction_states_at_300_K_per_cm3": 3.9e+21, "conduction_bottom_at": "zone-boundary point k = (0, 0, 0.5)", "distance_to_the_next_conduction_band_of_its_spin_eV": 0.0, "distance_to_the_conduction_bottom_of_the_other_spin_eV": 0.05, "hole_mass_mₑ": 0.65, "hole_masses_by_direction_mₑ": {"at 3° from c": 0.38, "along b": 0.54, "at 3° from the normal to the bc plane": 6.8}, "hole_density_of_states_mass_mₑ": 0.88, "effective_density_of_valence_states_at_300_K_per_cm3": 2.1e+19, "valence_top_at": "zone-boundary point k = (1, 0, −0.5)", "distance_to_the_next_valence_band_of_its_spin_eV": 0.55, "distance_to_the_valence_top_of_the_other_spin_eV": 0.01}, "structure": {"cell": {"a": 17.218, "b": 8.026, "c": 5.437, "beta": 95.86}, "sites": [["Tl", "2a", 0, 0, 0], ["Tl", "4f", 0.25, 0.25, 0.5], ["U", "2d", 0, 0.5, 0.5], ["I", "4i", 0.197, 0, 0.9836], ["F", "4i", 0.3805, 0, 0.5538], ["F", "8j", 0.0218, 0.3112, 0.7575]], "relaxed_in": "r²SCAN+U (U = 1 eV on uranium)", "starting_structure": "a calculated one from the Alexandria database"}, "ground_state": {"method": "r²SCAN+U", "program": "dft", "energy_above_hull_meV_per_atom": 53, "magnetic_order": "ferromagnetic", "kind_of_order_is_decided_in_this_method": false}, "notes_on_the_results": {"notes": ["Electrons, whose edge lies at the zone-boundary point k = (0, 0, 0.5): 400 mₑ along b, 410 at 13° from [10−1] and 480 at 30° from the normal to the ab plane, with a harmonic mean of 430. Their density-of-states mass, that of one band with both spins which would hold as many carriers as all their valleys do, is 28.7 mₑ. At the edge's own wavevector, the next band of its spin lies 0.03 eV higher. Among the states within 0.1 eV of the edge, that vertical distance falls to zero. The other spin's edge lies about 0.05 eV higher.", "HSE06 puts the conduction bottom at zone-boundary point k = (1, 0, −0.5), so the electrons' masses may differ from these.", "The remaining notes are on the crystal's structure and ground state.", "The magnetic order is undecided, since the lowest states are too close to rank with confidence."]}, "run_times": {"this_property": ["r²SCAN+U single point with band energies, 6 runs (12 atoms, 120 k-points, spin-polarised): from 44 s (bands at 46 k-points) to 4.5 min (bands at 260 k-points) on 16 vCPUs, summing to 12 min.", "BoltzTraP2, band interpolation and Boltzmann transport (12 atoms, 11 bands, 629 irreducible k-points): 27 s on 4 vCPUs (AMD EPYC).", "Together these used 3.1 vCPU-hours."]}}